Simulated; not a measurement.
{"formula": "Sc2HfZn8", "space_group": "C2/m", "property": "orbital make-up of the electronic states", "method": {"name": "r²SCAN, with Löwdin's projections of the states", "program": "our DFT code", "known_error": "In our tests on 61 crystals, our DFT code and VASP agreed within 0.05 eV on a centre and 1 point on a share nine times in ten, but another choice of orbitals often changes a share by 10 to 60% of itself, and typically moves a centre by 0.1 eV, or by 0.3 for an early metal's d and 0.7 for a metal's p."}, "notes": ["Our DFT code projects the states on free atoms' orbitals, made orthogonal by Löwdin's method, and our own script averages over energy, so counts and shares are approximate.", "A shell's centre is the mean energy of the middle 80% of its filled states, over all its element's atoms, and its marks are the means around their 10% and 90% points. Its count includes its share of the bonds, so a formally empty shell has one too.", "In our tests against measurement (in arXiv:1505.05245 and arXiv:2007.11150), r²SCAN put the d states of Zn and Cd 1.6 to 3.2 eV too high.", "Energies are from the Fermi level, and states are counted down to −17 eV. A shell may have gaps between its marks, so its centre is a mean and needn't be a level. Weight in a distant band can pull a mark far out, and the centre too.", "Densities of states are of both spins, and are converged to about 5%, except beside narrow peaks and in dips. Those at the Fermi level are averaged over about 0.1 eV, so beside a steep edge they take in its tail.", "The rest of the states lies in shells that aren't named, such as most elements' outer s, or in no orbital, as between the atoms. Most metals' empty p shells aren't projected on, so their neighbours' counts and shares take in part of that weight.", "The d shell of Sc is wide enough to take in part of the neighbours' states, so its weight in the filled states and at the Fermi level can be too high.", "These states are calculated without spin–orbit coupling, which would split Hf 5d.", "The remaining notes are on the crystal's structure and ground state.", "The crystal's structure is within 0.1 Å of space group Immm."], "structure": {"cell": {"a": 14.902, "b": 4.621, "c": 5.548, "beta": 111.59}, "sites": [["Sc", "4i", 0.1876, 0, 0.6947], ["Hf", "2a", 0, 0, 0], ["Zn", "4h", 0, 0.2468, 0.5], ["Zn", "4i", 0.2006, 0, 0.2078], ["Zn", "4i", 0.3749, 0, 0.6462], ["Zn", "4i", 0.3774, 0, 0.1021]], "relaxed_in": "r²SCAN", "starting_structure": "a calculated one from the Alexandria database"}, "values": {"filled_shells": {"Sc 3d": {"electrons_per_atom": 2.4, "centre_eV": -1.82, "lower_mark_eV": -5.7, "upper_mark_eV": -0.3}, "Hf 5d": {"electrons_per_atom": 3.8, "centre_eV": -1.87, "lower_mark_eV": -5.9, "upper_mark_eV": -0.3}, "Zn 3d": {"electrons_per_atom": 9.9, "centre_eV": -7.58, "lower_mark_eV": -8.2, "upper_mark_eV": -7.1}}, "states_at_the_fermi_level_per_eV_per_atom": 0.43, "mean_states_per_eV_per_atom_in_ranges_from_the_fermi_level": {"−1.5 to 0 eV": 0.49, "−0.3 to 0 eV": 0.44, "0 to 0.3 eV": 0.4, "0 to 1.5 eV": 0.43}, "shares_at_the_fermi_level_percent": {"Sc 3d": 34, "Hf 5d": 32, "Zn 3d": 2, "the rest": 31}, "states_at_the_fermi_level_per_eV_per_atom_of_its_element": {"Sc 3d": 0.81, "Hf 5d": 1.52, "Zn 3d": 0.013}}, "ground_state": {"method": "r²SCAN", "program": "our DFT code", "energy_above_hull_meV_per_atom": 81, "magnetic_order": "none"}, "notes_on_the_results": {"notes": ["Within 1.5 eV of the Fermi level the density of states, per eV and atom and averaged over about 0.1 eV, is highest (0.68) at the upper end of that range. Within 1.5 eV of the Fermi level it is lowest (0.30) at +0.45 eV."]}, "run_times": {"this_property": ["Our DFT code, r²SCAN single point with density of states (11 atoms, 448 k-points, 2,925-point k-mesh for the density of states): 2.0 min on 16 vCPUs (Intel Xeon)."]}}